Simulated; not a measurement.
{"formula": "BaYAgTe3", "space_group": "C2/m", "property": "electric field gradients and quadrupole couplings", "method": {"name": "r²SCAN+rVV10", "program": "dft", "known_error": "In our tests on 74 crystals, 83 quadrupole couplings of various elements lay typically 10% from the measured ones, and within 25% four times in five, though small ones can be far off."}, "notes": ["The gradients are for atoms at rest. Vzz is the tensor's principal value of largest size. A coupling is the size of eQVzz/h, for the isotope's tabulated quadrupole moment Q (Stone, IAEA, INDC(NDS)-0833, 2021). A site's number counts its element's sites in the structure's order.", "Spin–orbit coupling is left out, which can move the gradients at and beside Te. In our tests it moved some heavy elements' by next to nothing, and Bi's in Bi₂Se₃ by over half.", "The remaining notes are on the crystal's structure and ground state.", "r²SCAN+rVV10 puts Cu's and Ag's filled d levels too high, so such a compound's gap is typically 0.6 to 1.1 eV too narrow, and can close.", "With spin–orbit coupling a gap in r²SCAN+rVV10 is usually too narrow, so it needn't be nearer the real one than the gap without."], "caution": "Some of these results are doubtful; see the notes after them.", "values": {"sites": {"Ag": {"Vzz_1e21_V_per_m2": -2.6, "asymmetry": 0.94}, "Ba": {"Vzz_1e21_V_per_m2": 4.1, "asymmetry": 0.66, "Vzz_axis": "along c", "isotope": "137Ba", "quadrupole_coupling_size_MHz": 23.4, "highest_NQR_line_MHz": 12.5}, "Y": {"Vzz_1e21_V_per_m2": 1.95, "asymmetry": 0.32}, "Te1": {"Vzz_1e21_V_per_m2": 29.4, "asymmetry": 0.03}, "Te2": {"Vzz_1e21_V_per_m2": -16.4, "asymmetry": 0.08}, "Te3": {"Vzz_1e21_V_per_m2": -3.32, "asymmetry": 0.42}, "Te4": {"Vzz_1e21_V_per_m2": 11.8, "asymmetry": 0.63}}}, "structure": {"cell": {"a": 19.639, "b": 4.495, "c": 9.205, "beta": 102.44}, "sites": [["Ag", "4i", 0.0333, 0, 0.7091], ["Ba", "4i", 0.3682, 0, 0.9298], ["Y", "4i", 0.3359, 0, 0.416], ["Te", "2a", 0, 0, 0], ["Te", "2d", 0, 0.5, 0.5], ["Te", "4i", 0.1736, 0, 0.3632], ["Te", "4i", 0.1809, 0, 0.8175]], "relaxed_in": "r²SCAN+rVV10", "starting_structure": "a calculated one from the Open Quantum Materials Database"}, "ground_state": {"method": "r²SCAN+rVV10", "program": "dft", "energy_above_hull_meV_per_atom": 62, "magnetic_order": "none"}, "notes_on_the_results": {"notes": ["Where the asymmetry is near 1, Vzz's sign and axis say little.", "The remaining notes are on the crystal's structure and ground state.", "The crystal lies 62 meV per atom above another structure of this formula, a measured one (COD 1509226) in space group Cmcm."]}, "run_times": {"this_property": ["r²SCAN+rVV10 single point with electric field gradients (12 atoms, 108 k-points): 14 s on 16 vCPUs (AMD EPYC)."]}}